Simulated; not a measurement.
{"material": "amorphous Si₉₅Al₅ oxynitride with 85% N", "nominal_atomic_percent": {"Al": 2.1, "N": 49.37, "O": 8.71, "Si": 39.82}, "how_its_cells_were_made": "The learned potential PET-MAD-S 1.6 cooled 6 melts of about 99 atoms (starting temperature 3700 to 4200 K) at 81 to 93 K/ps, with its pressure corrected to DFT's, to 45% of their starting temperature, and then to 300 K in a few ps. VASP, in r²SCAN+rVV10 without spin, then relaxed each glass's atoms and volume at 0 K. Springs kept the hot anions from pairing. So fast a quench leaves more disorder than a real glass has, and the composition may really crystallise or unmix.", "cell": "Number 4 of 6. One cell's values scatter about the glass's.", "atoms_in_the_cell": {"Al": 2, "N": 50, "O": 8, "Si": 40}, "structure": {"method": "A learned potential's quench, last relaxed in r²SCAN+rVV10 by our DFT code.", "cubic_cell_side_angstrom": 10.398, "positions_angstrom": {"Al": [[2.96, 1.35, 2.25], [6.28, 5.48, 4.42]], "N": [[9.6, 5.03, 9.8], [2.04, 4.02, 9.28], [7.97, 5.9, 1.77], [4.25, 3.86, 0.52], [1.07, 2.96, 4.9], [3.44, 6.52, 4.48], [2.72, 4.82, 6.69], [2.77, 6.17, 0.66], [7.55, 5.21, 7.95], [6.93, 4.08, 0.02], [4.86, 1.16, 4.99], [8.6, 2.48, 9.15], [6.38, 3.21, 6.23], [3.69, 0.26, 1.03], [0.09, 4.35, 7.22], [3.17, 0.36, 8.98], [4.3, 8.03, 2.29], [0.19, 9.6, 2.22], [4.53, 2.26, 2.65], [0.85, 9.32, 7.93], [1.29, 7.88, 5.98], [0.83, 1.55, 2.43], [5.95, 10.34, 2.62], [7.9, 4.69, 4.36], [3.73, 2.34, 7.13], [8.89, 1.98, 5.49], [7.31, 9.98, 5.77], [0.32, 0.62, 9.95], [8.01, 7.35, 9.67], [1.14, 6.61, 8.78], [6.79, 8.1, 7.25], [5.57, 9.34, 0.01], [2.73, 0.02, 3.58], [9.31, 7.09, 3.45], [5.68, 6.65, 0.39], [4.92, 4.23, 8.43], [10.09, 4.19, 2.58], [5.81, 1.67, 9.87], [2.39, 3.74, 2.12], [8.09, 0.17, 8.59], [6.5, 7.34, 4.08], [7.55, 8.53, 1.6], [2.92, 10.22, 6.35], [7.13, 1.98, 3.87], [8.37, 0.79, 1.0], [0.46, 0.14, 5.13], [4.82, 8.9, 5.01], [5.23, 5.22, 2.49], [5.46, 5.74, 6.08], [0.09, 7.14, 0.91]], "O": [[1.49, 7.66, 3.25], [5.41, 0.08, 7.67], [9.36, 7.26, 7.31], [4.21, 3.86, 4.79], [0.98, 5.53, 4.8], [2.01, 8.73, 10.28], [0.26, 1.5, 7.39], [8.46, 10.13, 3.5]], "Si": [[6.68, 8.04, 0.14], [1.04, 0.09, 3.48], [1.76, 6.93, 4.66], [0.53, 7.64, 7.55], [3.83, 0.66, 7.47], [6.12, 4.64, 7.22], [1.37, 9.58, 6.3], [9.05, 5.26, 3.19], [5.63, 1.38, 3.47], [0.1, 7.9, 2.45], [1.63, 10.0, 9.32], [6.47, 5.3, 1.11], [3.28, 3.82, 7.98], [4.58, 0.36, 9.99], [4.79, 9.55, 1.63], [7.9, 6.95, 7.97], [0.91, 3.25, 3.08], [5.45, 3.38, 9.85], [7.58, 10.16, 2.13], [4.28, 6.6, 1.35], [8.25, 4.15, 9.23], [0.59, 4.93, 8.68], [7.53, 1.29, 9.87], [2.64, 4.41, 0.44], [9.1, 6.41, 0.28], [1.14, 4.38, 5.96], [4.79, 2.63, 5.79], [4.61, 7.67, 3.91], [0.13, 1.75, 5.74], [6.41, 8.5, 5.55], [8.01, 0.71, 4.72], [10.16, 0.59, 1.2], [7.76, 7.41, 2.82], [4.17, 3.78, 2.26], [3.9, 5.31, 5.59], [9.64, 1.17, 8.62], [7.67, 3.13, 5.03], [3.77, 10.27, 4.9], [1.54, 7.19, 10.35], [6.98, 9.89, 7.48]]}}, "density": {"method": "The volume that VASP's r²SCAN+rVV10 gave after the learned potential's quench.", "known_error": "It was 4% from the measured density (root mean square) in 45 oxide glasses and dense films.", "g_per_cm3": 2.96}, "thermal_conductivity": {"method": "Calculated by the harmonic theory of Allen and Feldman, in r²SCAN+rVV10 without spin, by our plane-wave PAW DFT code. That relaxed the cell's atoms again at its volume, to 0.003 eV/Å, and found its force constants by perturbation theory, at 500 eV and Γ. They were interpolated to 4×4×4 wavevectors, with the long-ranged forces of the Born charges. A mode's diffusivity sums its couplings to the others by the heat flux, and we gave that sum's delta function a Gaussian's standard deviation of 1.8 meV, which is four spacings of the lower half of the modes. The modes have Bose–Einstein statistics, and the structure is frozen at every temperature. Anharmonicity, the long free paths of sound waves, any electrons' heat and a film's interfaces are left out.", "known_error": "It usually reads low, and it failed its check on films. For about 55 bulk oxide glasses at room temperature, it gave a median 0.8 of the measured value, and 0.65 to 1.1 for eight in ten. About a quarter of those were measured as diffusivities, which we multiplied by our own heat capacities. For 19 oxide and nitride films the median was 0.8 too, but that range was 0.5 to 1.6, and it predicted the changes between one laboratory's films no better than assuming none. In–Zn and In–Ga–Zn oxides read 0.45 to 0.75, and no oxide of Hf or Zr could be checked. Other temperatures are nearly unchecked, and the cold values can be much lower still, as Si₃N₄'s was at 100 K.", "cautions": ["Some of these results are doubtful; see the notes after them."], "at_300_k_w_per_m_k": 1.34, "along_x_y_and_z_at_300_k_w_per_m_k": [1.28, 1.43, 1.3], "by_temperature_w_per_m_k": {"100 K": 0.474, "150 K": 0.782, "200 K": 1.02, "250 K": 1.2, "300 K": 1.34, "400 K": 1.52, "500 K": 1.63, "600 K": 1.7}, "notes_on_the_results": {"cautions": ["In this cell, halving or doubling the Gaussian changes the value at 100 K by 16%."]}}, "dielectric_response": {"method": "Perturbation theory in r²SCAN+rVV10 by our DFT code, on a shifted 2×2×2 mesh, with the ions' part from the harmonic modes at Γ. One soft mode can dominate that part in a cell.", "known_error": "These weren't themselves checked against measurements. In 356 oxide cells both constants were a median 2% above those of a method in VASP, whose static constant erred by about 25% against measured oxides. That one was 1.6 to 1.8 times too high for five of nine films with much La or Zr, and only 0.4 to 0.6 of the four highest measured constants, those of Nb₂O₅, SrTa₂O₆, LaLuO₃ and a bismuth borate.", "electronic_dielectric_constant": 3.83, "static_dielectric_constant": 8.04, "mean_born_charges_e": {"Al": 2.76, "N": -2.4, "O": -2.07, "Si": 3.28}}, "run_times": ["r²SCAN+rVV10 relaxation, perturbation theory with a field and Allen–Feldman sums in our DFT code (100 atoms): 313 s on 16 vCPUs (AMD EPYC)."]}